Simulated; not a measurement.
{"material": "amorphous SiO₂/largely crystalline HfO₂ with an oxide layer of 75% Sc and 25% Gd", "family": "dipole layers between amorphous silica and largely crystalline hafnia", "design": {"dopant": "Sc", "codopant": "Gd", "share": 25}, "added_cations_1e14_per_cm2": {"Gd": 1.81, "Sc": 5.44}, "method": "Learned potentials made this structure. NEP89 quenched the two films, and PET-MAD relaxed them, and then, with every mass set to 25 u, melted the middle of the stack at 5000 K, held it at 3200 K for 4.5 ps, cooled it to 1400 K in 9 ps and then to 100 K, and relaxed it. r²SCAN in VASP at 420 eV (PAW, Γ point, dipole correction) then relaxed it for up to 12 steps, towards 0.12 eV/Å. Atoms tagged 0 stayed where the potentials put them, and those tagged 2 moved as one body. A threshold shift is the vacuum step of a blank, which is the same stack with a layer of HfO₂, less this stack's. The learned potential is poor for open 4f shells, so it melted Y in place of Gd, and only the DFT relaxation tells the two apart. There Gd is trivalent, with its 4f electrons held in the core, so their levels are left out of the gap. Our DFT code has no PAW file of Eu, Gd or Yb with 4f in the core, so VASP calculated these cells. The undoped ones are our DFT code's.", "check_against_measurements": "This method missed its check: for six elements, differences between mean shifts were 0.32 V off, where 0.25 was allowed and predicting no change gives 0.44. That supports a large change's direction, and not its size. The other quantities are unchecked. Measured with Gd alone, in other stacks: about −0.35 V from a cap of unknown dose, though +0.11 V without the gate's silicon overlayer (Caraveo-Frescas et al., Applied Physics Letters, 2012). Measured with Sc alone, in other stacks: −0.05 V for a whole film of its oxide, with fixed charge taken out (Adachi et al., ECS Transactions 11(4), 157, 2007).", "limits": "There is no silicon channel, gate metal or fixed charge, and the layer was put at the interface by hand. The potentials have no explicit long-range electrostatics. PET-MAD's energies favour large dipoles more than r²SCAN's do, so it probably exaggerates differences between layers. The slab's free faces can set its gap. The melt's height is fixed by an assumed volume for each oxide, which the added thickness mostly repeats.", "note": "This is one small glass. Its step scatters from glass to glass by 0.6 to 1.2 V, depending on the layer, so only the mean of many is a prediction. A state's shares are of its weight inside VASP's PAW spheres, and another division would give other shares.", "zero_of_the_shifts": "The blank only adds HfO₂ to HfO₂, which should shift nothing, yet its vacuum step lies 0.26 ± 0.05 V from that of the stack with no layer, for an unknown cause. So the zero of these shifts is unsure by about that much, and those from the blank were mostly more negative than the measured ones.", "threshold_shift_of_all_cells_V": {"mean": -0.302, "standard_error": 0.073, "cells": 128, "mean_from_the_stack_with_no_layer": -0.037}, "r2SCAN": {"vacuum_step_hafnia_less_silica_eV": -2.449, "slab_gap_eV": 3.34, "highest_filled_state_shares": {"O": 0.98, "Si": 0.01, "Hf": 0.0, "Gd": 0.0, "Sc": 0.02}, "lowest_empty_state_shares": {"O": 0.15, "Si": 0.0, "Hf": 0.84, "Gd": 0.0, "Sc": 0.01}, "threshold_shift_V": 0.595, "largest_force_left_eV_per_angstrom": 0.082, "dopants": {"Gd": {"effective_coordination_number": 4.58, "oxygen_bond_angstrom": 2.232, "share_of_its_oxygens_on_Si": 0.56, "share_of_its_oxygens_on_Hf": 0.44}, "Sc": {"effective_coordination_number": 4.28, "oxygen_bond_angstrom": 2.064, "share_of_its_oxygens_on_Si": 0.63, "share_of_its_oxygens_on_Hf": 0.44}}, "Si_O_Si_bridges": 38, "oxygens_on_one_Si": 20, "O_O_bonds": 0}, "structure_from_the_learned_potentials": {"cell_angstrom": [10.5, 10.5, 29.0], "elements": "O O O O O O O O O O Si O O Si O Si O Si Si Si O O Si O Si Si O O O O O O O O O Si Si Si Si O O O O Si Si Si Si O O O O O O Si O Si Si Si O Si Si O O O Si O O O O O O O Hf O O Hf O O O Hf Hf O Hf O Hf Hf Hf Hf O Hf O O Hf O O O Hf Hf Hf O O O O O O O O O O O O Hf Hf O Hf Hf O O O Hf O O Hf O O O O O Hf O O O O O O Hf O O Hf O O O O Hf Gd Sc Gd Sc Sc Sc Sc O O O O O O O Sc O O O O O", "tags": "00000010100110011001011100111000000101111111001101010010101110101011111111121122221111221121212211222221111222121122121111112121212212212211222211111111111111111111", "positions_angstrom": [[5.554, 1.892, 6.38], [6.562, 4.452, 5.871], [10.26, 9.547, 7.817], [0.335, 1.472, 8.936], [4.855, 10.169, 7.744], [3.696, 0.195, 5.403], [10.29, 1.751, 14.385], [0.95, 10.071, 5.49], [0.686, 9.684, 10.261], [6.982, 8.707, 7.845], [5.445, 3.518, 6.674], [1.69, 6.253, 11.917], [4.026, 1.208, 12.124], [2.313, 3.588, 6.307], [0.058, 5.784, 8.082], [3.52, 7.065, 9.738], [9.462, 0.134, 12.436], [0.138, 5.9, 6.468], [1.889, 1.726, 8.539], [2.001, 4.995, 12.815], [4.656, 7.613, 8.649], [2.167, 6.439, 9.141], [2.153, 9.26, 14.799], [8.12, 3.807, 9.675], [2.177, 0.62, 5.864], [10.296, 10.442, 9.145], [6.538, 5.701, 10.298], [6.814, 9.273, 17.568], [5.551, 4.397, 12.388], [8.821, 9.131, 5.786], [3.919, 3.954, 6.216], [5.776, 3.847, 8.264], [0.394, 7.495, 6.118], [2.238, 0.575, 7.472], [6.264, 9.827, 5.604], [6.472, 9.363, 15.931], [7.304, 8.705, 6.232], [2.646, 1.986, 11.613], [0.642, 5.941, 9.543], [7.823, 9.425, 15.064], [8.949, 5.025, 11.912], [4.092, 5.838, 10.627], [3.121, 8.323, 10.752], [0.228, 0.702, 13.271], [7.601, 5.665, 6.314], [6.919, 4.729, 9.068], [4.11, 0.936, 15.943], [9.849, 7.225, 13.36], [7.612, 5.646, 7.936], [2.557, 3.546, 12.198], [9.173, 5.46, 5.867], [9.463, 2.464, 11.377], [2.057, 3.175, 7.855], [10.387, 9.056, 6.274], [8.817, 0.293, 9.883], [5.102, 0.3, 6.26], [5.45, 5.736, 11.499], [5.566, 8.991, 8.61], [0.295, 4.455, 10.197], [8.62, 1.042, 11.329], [9.343, 3.944, 10.74], [7.103, 7.134, 5.777], [3.054, 5.451, 14.018], [1.957, 2.213, 5.441], [9.601, 5.618, 13.259], [1.336, 4.87, 5.957], [5.623, 9.434, 10.182], [5.412, 7.132, 12.446], [1.434, 1.192, 12.324], [10.313, 7.087, 10.296], [2.67, 1.825, 9.99], [2.818, 0.132, 15.392], [5.082, 2.765, 18.467], [10.153, 1.56, 17.937], [8.446, 6.785, 19.902], [1.464, 7.066, 22.064], [5.437, 8.098, 15.762], [8.383, 4.26, 19.664], [8.464, 5.701, 23.54], [10.215, 4.401, 23.169], [4.967, 1.817, 22.067], [4.967, 5.698, 23.536], [10.218, 5.4, 19.506], [8.497, 1.489, 19.934], [1.304, 2.905, 18.147], [8.547, 7.913, 18.157], [6.713, 9.65, 23.166], [6.717, 4.405, 23.167], [8.53, 7.109, 16.161], [6.759, 0.084, 19.468], [6.713, 8.178, 21.774], [10.164, 4.055, 17.949], [1.464, 1.816, 22.068], [1.565, 6.802, 19.881], [1.463, 8.506, 23.589], [8.462, 0.448, 23.544], [7.354, 5.33, 16.137], [10.188, 0.107, 19.363], [10.212, 9.652, 23.167], [3.215, 2.927, 21.783], [10.215, 2.928, 21.781], [8.461, 8.507, 23.586], [4.968, 3.258, 23.594], [4.98, 4.227, 19.863], [1.431, 9.486, 19.565], [4.932, 6.766, 19.846], [5.534, 5.376, 15.353], [4.961, 0.448, 23.539], [10.215, 8.177, 21.777], [3.214, 8.179, 21.777], [4.899, 1.477, 19.967], [8.464, 7.066, 22.062], [3.215, 5.404, 19.466], [10.148, 9.217, 17.74], [4.964, 7.066, 22.062], [3.216, 4.401, 23.169], [1.658, 1.502, 19.676], [1.465, 5.697, 23.538], [6.732, 1.554, 18.065], [6.659, 5.421, 19.52], [10.284, 6.74, 18.051], [1.467, 4.271, 19.659], [1.469, 8.036, 18.06], [3.186, 6.502, 17.742], [8.465, 3.258, 23.594], [8.437, 9.459, 19.589], [10.212, 5.649, 21.582], [6.533, 4.115, 17.83], [8.465, 1.815, 22.069], [5.066, 9.471, 19.556], [1.464, 3.255, 23.597], [3.207, 0.4, 21.583], [4.364, 2.389, 15.214], [3.214, 5.65, 21.583], [10.21, 0.399, 21.584], [3.261, 0.009, 19.396], [4.964, 8.506, 23.59], [6.712, 0.4, 21.583], [8.444, 2.812, 18.229], [3.335, 3.765, 17.99], [1.461, 0.447, 23.541], [6.716, 5.65, 21.579], [6.717, 2.928, 21.78], [3.213, 9.653, 23.167], [3.448, 4.321, 15.831], [4.477, 9.313, 11.696], [5.65, 2.388, 13.0], [9.534, 8.386, 15.005], [4.893, 7.933, 18.096], [0.843, 8.138, 11.471], [4.58, 6.968, 14.258], [8.699, 5.06, 14.494], [8.322, 3.439, 16.263], [0.779, 9.741, 13.934], [1.409, 8.279, 15.872], [6.788, 6.615, 17.878], [1.478, 3.384, 16.14], [5.523, 0.179, 15.628], [10.13, 3.46, 15.249], [7.139, 1.329, 11.921], [3.84, 1.209, 17.564], [0.508, 4.704, 13.599], [3.236, 9.104, 17.886], [3.266, 8.585, 13.804]]}, "structure_after_r2SCAN": {"cell_angstrom": [10.5, 10.5, 29.0], "elements": "O O O O O O O O O O Si O O Si O Si O Si Si Si O O Si O Si Si O O O O O O O O O Si Si Si Si O O O O Si Si Si Si O O O O O O Si O Si Si Si O Si Si O O O Si O O O O O O O Hf O O Hf O O O Hf Hf O Hf O Hf Hf Hf Hf O Hf O O Hf O O O Hf Hf Hf O O O O O O O O O O O O Hf Hf O Hf Hf O O O Hf O O Hf O O O O O Hf O O O O O O Hf O O Hf O O O O Hf Gd Sc Gd Sc Sc Sc Sc O O O O O O O Sc O O O O O", "tags": "00000010100110011001011100111000000101111111001101010010101110101011111111121122221111221121212211222221111222121122121111112121212212212211222211111111111111111111", "positions_angstrom": [[5.554, 1.892, 6.38], [6.562, 4.452, 5.871], [10.26, 9.547, 7.817], [0.335, 1.472, 8.936], [4.855, 10.169, 7.744], [3.696, 0.195, 5.403], [10.514, 1.58, 14.38], [0.95, 10.071, 5.49], [0.717, 9.684, 10.244], [6.982, 8.707, 7.845], [5.445, 3.518, 6.674], [1.809, 6.132, 11.8], [4.12, 1.078, 12.048], [2.313, 3.588, 6.307], [0.058, 5.784, 8.082], [3.549, 7.033, 9.723], [9.569, 0.066, 12.411], [0.138, 5.9, 6.468], [1.889, 1.726, 8.539], [2.222, 4.91, 12.698], [4.656, 7.613, 8.649], [2.222, 6.368, 9.112], [2.399, 9.147, 14.594], [8.108, 3.767, 9.671], [2.177, 0.62, 5.864], [10.296, 10.442, 9.145], [6.636, 5.767, 10.252], [7.202, 9.051, 17.328], [5.676, 4.424, 12.316], [8.821, 9.131, 5.786], [3.919, 3.954, 6.216], [5.776, 3.847, 8.264], [0.394, 7.495, 6.118], [2.238, 0.575, 7.472], [6.264, 9.827, 5.604], [6.776, 9.186, 15.717], [7.304, 8.705, 6.232], [2.769, 1.9, 11.543], [0.701, 5.866, 9.518], [8.096, 9.29, 14.829], [9.09, 4.967, 11.84], [4.172, 5.821, 10.607], [3.142, 8.291, 10.733], [0.378, 0.595, 13.19], [7.601, 5.665, 6.314], [6.919, 4.729, 9.068], [4.379, 0.74, 15.745], [10.117, 7.109, 13.257], [7.612, 5.646, 7.936], [2.799, 3.45, 12.136], [9.173, 5.46, 5.867], [9.501, 2.403, 11.351], [2.057, 3.175, 7.855], [10.387, 9.056, 6.274], [8.825, 0.244, 9.878], [5.102, 0.3, 6.26], [5.558, 5.758, 11.43], [5.566, 8.991, 8.61], [0.352, 4.35, 10.11], [8.688, 0.967, 11.33], [9.394, 3.866, 10.664], [7.103, 7.134, 5.777], [3.268, 5.402, 13.886], [1.957, 2.213, 5.441], [9.858, 5.508, 13.136], [1.336, 4.87, 5.957], [5.671, 9.443, 10.164], [5.584, 7.152, 12.34], [1.534, 1.158, 12.242], [10.382, 7.008, 10.295], [2.745, 1.776, 9.935], [3.032, 0.02, 15.211], [5.441, 2.466, 18.201], [10.538, 1.244, 17.651], [8.841, 6.42, 19.602], [1.866, 6.683, 21.728], [5.753, 7.904, 15.609], [8.734, 3.927, 19.259], [8.866, 5.317, 23.204], [10.616, 4.018, 22.833], [5.369, 1.434, 21.731], [5.369, 5.314, 23.2], [10.576, 5.057, 19.162], [8.887, 1.146, 19.619], [1.699, 2.57, 17.861], [8.909, 7.616, 17.907], [7.114, 9.267, 22.83], [7.119, 4.021, 22.831], [8.828, 6.946, 15.941], [7.128, -0.221, 19.148], [7.115, 7.794, 21.438], [10.557, 3.731, 17.582], [1.866, 1.432, 21.732], [1.975, 6.458, 19.548], [1.865, 8.123, 23.253], [8.864, 0.065, 23.207], [7.634, 5.131, 15.904], [10.554, -0.219, 19.064], [10.614, 9.268, 22.831], [3.617, 2.544, 21.446], [10.617, 2.544, 21.445], [8.863, 8.124, 23.25], [5.37, 2.874, 23.257], [5.369, 3.864, 19.634], [1.775, 9.153, 19.247], [5.292, 6.402, 19.535], [5.861, 5.235, 15.09], [5.363, 0.065, 23.203], [10.616, 7.794, 21.441], [3.616, 7.795, 21.441], [5.315, 1.114, 19.664], [8.866, 6.682, 21.726], [3.582, 5.056, 19.172], [10.487, 8.92, 17.427], [5.365, 6.682, 21.726], [3.618, 4.018, 22.833], [2.026, 1.154, 19.407], [1.867, 5.313, 23.201], [7.109, 1.295, 17.786], [7.001, 5.084, 19.204], [10.652, 6.435, 17.753], [1.802, 3.941, 19.355], [1.808, 7.74, 17.756], [3.582, 6.106, 17.387], [8.867, 2.875, 23.257], [8.816, 9.139, 19.321], [10.614, 5.265, 21.245], [6.704, 3.907, 17.492], [8.866, 1.432, 21.733], [5.442, 9.142, 19.252], [1.866, 2.872, 23.26], [3.609, 0.016, 21.246], [4.677, 2.222, 15.118], [3.616, 5.267, 21.246], [10.612, 0.016, 21.248], [3.635, -0.334, 19.106], [5.366, 8.122, 23.254], [7.114, 0.016, 21.246], [8.848, 2.458, 17.889], [3.683, 3.427, 17.812], [1.863, 0.064, 23.205], [7.118, 5.266, 21.243], [7.119, 2.545, 21.444], [3.615, 9.27, 22.831], [3.796, 4.266, 15.715], [4.529, 9.33, 11.67], [5.736, 2.379, 12.886], [9.825, 8.288, 14.861], [5.272, 7.631, 17.801], [0.964, 8.088, 11.389], [4.799, 6.866, 14.104], [8.998, 4.917, 14.383], [8.582, 3.226, 16.05], [1.004, 9.612, 13.765], [1.748, 8.083, 15.635], [7.155, 6.369, 17.639], [1.89, 3.141, 15.915], [5.764, -0.049, 15.434], [10.466, 3.354, 15.146], [7.215, 1.213, 11.937], [4.132, 0.914, 17.375], [0.748, 4.574, 13.484], [3.586, 8.756, 17.621], [3.539, 8.54, 13.611]]}, "run_times": ["melt and quench of 2 cells with the learned potential PET-MAD, 64 runs (164 atoms): 2,049 to 6,253 s each on 4 vCPUs (AMD EPYC, Intel Xeon).", "r²SCAN relaxation in VASP, 128 runs (164 atoms): 1,185 to 4,456 s each on 16 vCPUs (AMD EPYC, Intel Xeon).", "HSE06 single point in VASP, 4 runs (164 atoms): 1,251 to 1,996 s each on 16 vCPUs (AMD EPYC, Intel Xeon)."]}